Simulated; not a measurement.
{"formula": "CoHf6Br15", "space_group": "Im-3m", "property": "relaxed structure and formation energy", "method": {"name": "r²SCAN+rVV10", "program": "dft"}, "notes": ["A learned potential took the relaxation's first steps, and DFT finished it. No distortion of lower symmetry was looked for, except any that an order of spins or orbitals brings, so the crystal may be unstable against one.", "The values with spin–orbit coupling rest on a further run, with no atom moved. All the others leave it out.", "The hull is built from a list of measured and predicted phases of these elements, in the same method. Most of those were relaxed by a learned potential and then loosely by DFT, which in a few left the potential's cell as it was.", "In our tests the cohesive energies of 22 transition metals missed by 0.4 eV per atom on average, and a compound carries its elements' errors in proportion.", "A label such as Br1 counts that element's sites, in the structure's order.", "Our list of phases has no other structure of this formula, so none was compared.", "The gap of a halide in r²SCAN+rVV10 is typically 25 to 35% too narrow, by our tests."], "structure": {"cell": {"a": 10.585}, "sites": [["Co", "2a", 0, 0, 0], ["Hf", "12e", 0.2301, 0, 0], ["Br", "6b", 0, 0.5, 0.5], ["Br", "24h", 0, 0.2508, 0.2508]], "relaxed_in": "r²SCAN+rVV10", "before_relaxation": {"source": "a guess, made by putting other elements into another crystal's structure, and relaxing or resizing it with learned potentials", "space_group": "Im-3m", "cell": {"a": 10.776}, "sites": [["Co", "2a", 0, 0, 0], ["Hf", "12e", 0.226, 0, 0], ["Br", "6b", 0, 0.5, 0.5], ["Br", "24h", 0, 0.246, 0.246]]}}, "values": {"formation_energy_eV_per_atom": -1.486, "energy_above_hull_meV_per_atom": 0, "cohesive_energy_eV_per_atom": 4.55, "band_gap_eV": 1.45, "gap_is_direct": true, "least_direct_gap_eV": 1.45, "density_g_per_cm3": 6.52, "volume_Å3_per_atom": 26.96, "magnetic_order": "none", "formation_energy_with_spin_orbit_eV_per_atom": -1.481, "band_gap_with_spin_orbit_eV": 1.35, "least_direct_gap_with_spin_orbit_eV": 1.35, "dimensions_of_bonding": 3, "is_polar": false, "nearest_neighbours_Å": {"Co–Hf": 2.44, "Hf–Br": 2.66}, "neighbours": {"Co": "6 Hf at 2.44 Å [octahedron]", "Hf": "1 Co at 2.44 Å and 5 Br (4 at 2.66 and 1 at 2.86 Å)", "Br1": "2 Hf at 2.86 Å (180° apart)", "Br2": "2 Hf at 2.66 Å (81° apart)"}, "shortest_distances_of_other_pairs_Å": {"Hf–Hf": 3.44}, "lowest_mixture_of_other_formulas": [{"formula": "HfBr4", "space_group": "P2/c", "share_of_atoms": 0.758, "formation_energy_eV_per_atom": -1.57, "structure_is_by_analogy": true}, {"formula": "HfBr", "space_group": "R-3m", "share_of_atoms": 0.151, "formation_energy_eV_per_atom": -1.107, "structure_is_by_analogy": true}, {"formula": "HfCo", "space_group": "Pm-3m", "share_of_atoms": 0.091, "formation_energy_eV_per_atom": -0.416, "structure_is_from": "the Materials Project"}], "energy_above_that_mixture_meV_per_atom": -91}, "notes_on_the_results": {"notes": ["Through its 5 Br, Hf shares corners with 5 Hf (Hf–Br–Hf 81 to 180°). That count leaves out Co.", "The formation energy is relative to ferromagnetic fcc Co (lower in r²SCAN+rVV10 than its usual form), hcp Hf and solid Br₂.", "The relaxed crystal is itself among the listed phases, one built by analogy with a form of CoZr₆Cl₁₅.", "No lower state came from starting with parallel or opposed spins.", "The band gap is direct, at Γ."], "on_the_method": {"known_error": "On compounds with a large volume per atom in our tests, it missed measured formation enthalpies by 0.06 eV per atom and volumes by 1.7% on average. Its competing phases and elements may have used any of our builds. Put on one zero, their energies agreed within 0.13 meV per atom in nine of ten, but about one magnetic run in fifty ended in another state."}}, "run_times": {"relaxation_and_ground_state": ["The learned potential PET-OMat, first guess at the structure, which DFT may not use (22 atoms): 9 s on 4 vCPUs (AMD EPYC).", "r²SCAN+rVV10 single point, 6 runs (22 atoms): from 16 s (3×3×3 k-mesh, light settings) to 48 s (32 k-points, spin-polarised, light settings) on 4 vCPUs (Intel Xeon), summing to 2.9 min.", "r²SCAN+rVV10 single point, 2 runs (44 atoms, 16 k-points, spin-polarised, light settings): 19 to 52 s each on 16 vCPUs (Intel Xeon).", "r²SCAN+rVV10 relaxation (22 atoms, 3×3×3 k-mesh, 6 steps): 17 s on 16 vCPUs (Intel Xeon).", "r²SCAN+rVV10 single point with band energies (22 atoms, 3×3×3 k-mesh, bands at 22 k-points): 17 s on 16 vCPUs (Intel Xeon).", "r²SCAN+rVV10 single point with band energies (22 atoms, 3×3×3 k-mesh, bands at 2 k-points): 22 s on 4 vCPUs (Intel Xeon).", "r²SCAN+rVV10+SOC single point with band energies (22 atoms, 3×3×3 k-mesh, bands at 6 k-points): 27 s on 16 vCPUs (Intel Xeon).", "Together these used 49 vCPU-minutes."]}}